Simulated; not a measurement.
{"formula": "ScMn6P4", "space_group": "P-6m2", "property": "plasma frequency and Fermi velocity", "method": {"name": "r²SCAN", "program": "The DFT code and BoltzTraP2 26.3.1", "known_error": "In our tests on 28 metals, its plasma frequencies missed the measured ones by 13% in the median and were mostly too high, most of all in the magnets Fe and FeSn, at 1.7 and 2.6 times the measured."}, "notes": ["BoltzTraP2 interpolated the bands from 2220 irreducible k-points. The sums over the Fermi surface are at 300 K, without spin–orbit coupling, averaged over magnetic domains. The plasma frequency is Drude's, unscreened. All electrons are taken to have one mean free path λ, which isn't calculated. Correlations that make electrons heavier are left out.", "These are the figures of the magnetic order that is given, and can change much with that order.", "The remaining notes are on the crystal's structure and ground state.", "r²SCAN can give a metal moments that are too large, or that the real one lacks, and can choose the wrong order."], "caution": "The crystal's structure or ground state is in some doubt; see the notes after the results.", "structure": {"cell": {"a": 6.955, "c": 3.415}, "sites": [["Sc", "1a", 0, 0, 0], ["Mn", "3j", 0.5341, 0.4659, 0], ["Mn", "3k", 0.203, 0.797, 0.5], ["P", "1c", "1/3", "2/3", 0], ["P", "3k", 0.8215, 0.1785, 0.5]], "relaxed_in": "r²SCAN", "starting_structure": "a calculated one, made by putting other elements into a structure from the Materials Project or the Crystallography Open Database and relaxing it with the learned potential PET-OMat"}, "values": {"plasma_frequency_eV": 1.66, "rms_fermi_velocity_1e5_m_per_s": 1.83, "resistivity_times_mean_free_path_1e-16_ohm_m2": 34.9, "lowest_plasma_frequency_eV": 1.58, "highest_plasma_frequency_eV": 1.81, "resistivity_times_mean_free_path_along_best_axis_1e-16_ohm_m2": 28.4, "resistivity_times_mean_free_path_along_worst_axis_1e-16_ohm_m2": 39.4}, "ground_state": {"method": "r²SCAN", "program": "dft", "energy_above_hull_meV_per_atom": 24, "magnetic_order": "antiferromagnetic"}, "notes_on_the_results": {"notes": ["The plasma frequency is 1.58 eV in the ab plane and 1.81 along c, with a root mean square of 1.66. On their own k-mesh, these sums have 0.41 states per eV and atom at the Fermi level.", "The resistivity times λ is 39.4 × 10⁻¹⁶ Ω m² in the ab plane and 28.4 along c, with a harmonic mean of 34.9.", "The remaining notes are on the crystal's structure and ground state.", "A non-collinear magnetic order, of which none was calculated, is likely to be lower.", "In its magnetic order, a distortion strains the crystal by up to 0.3% and shifts atoms by up to 0.03 Å, which is averaged out in the structure that is given."]}, "run_times": {"this_property": ["r²SCAN single point with band energies, 16 runs (22 atoms, 360 k-points, spin-polarised): from 66 s (bands at 60 k-points) to 3.5 min (bands at 320 k-points) on 16 vCPUs (AMD EPYC), summing to 43 min.", "BoltzTraP2, band interpolation and Boltzmann transport, 5 runs (22 atoms, 18 bands): from 5 s (60 irreducible k-points) to 33 s (2,220 irreducible k-points) on 4 vCPUs (AMD EPYC), summing to 58 s.", "Together these used 12 vCPU-hours."]}}